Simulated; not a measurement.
{"material": "amorphous SiO₂/largely crystalline HfO₂ with an oxide layer of 75% Ce and 25% Ga", "family": "dipole layers between amorphous silica and largely crystalline hafnia", "design": {"dopant": "Ce", "codopant": "Ga", "share": 25}, "added_cations_1e14_per_cm2": {"Ce": 5.44, "Ga": 1.81}, "method": "Learned potentials made this structure. NEP89 quenched the two films, and PET-MAD relaxed them, and then, with every mass set to 25 u, melted the middle of the stack at 5000 K, held it at 3200 K for 4.5 ps, cooled it to 1400 K in 9 ps and then to 100 K, and relaxed it. r²SCAN at 500 eV (PAW, Γ point, dipole correction) then relaxed it for up to 12 steps, towards 0.12 eV/Å. Atoms tagged 0 stayed where the potentials put them, and those tagged 2 moved as one body. The undoped stacks' and crystalline oxides' values were calculated beforehand in the DFT code, with the same PAW files. A threshold shift is the vacuum step of a blank, which is the same stack with a layer of HfO₂, less this stack's.", "check_against_measurements": "This method missed its check: for six elements, differences between mean shifts were 0.32 V off, where 0.25 was allowed and predicting no change gives 0.44. That supports a large change's direction, and not its size. The other quantities are unchecked. No measured shift was compared for Ce. No measured shift was compared for Ga.", "limits": "There is no silicon channel, gate metal or fixed charge, and the layer was put at the interface by hand. The potentials have no explicit long-range electrostatics. PET-MAD's energies favour large dipoles more than r²SCAN's do, so it probably exaggerates differences between layers. The slab's free faces can set its gap. The melt's height is fixed by an assumed volume for each oxide, which the added thickness mostly repeats.", "note": "This is one small glass. Its step scatters from glass to glass by 0.6 to 1.2 V, depending on the layer, so only the mean of many is a prediction. A state's shares are as the DFT code divides it among the atoms, and another division would give other shares.", "zero_of_the_shifts": "The blank only adds HfO₂ to HfO₂, which should shift nothing, yet its vacuum step lies 0.26 ± 0.05 V from that of the stack with no layer, for an unknown cause. So the zero of these shifts is unsure by about that much, and those from the blank were mostly more negative than the measured ones.", "threshold_shift_of_all_cells_V": {"mean": -0.463, "standard_error": 0.065, "cells": 123, "mean_from_the_stack_with_no_layer": -0.201}, "r2SCAN": {"vacuum_step_hafnia_less_silica_eV": -0.038, "slab_gap_eV": 0.527, "highest_filled_state_shares": {"Si": 0.0, "O": 0.95, "Hf": 0.05, "Ce": 0.0, "Ga": 0.0}, "lowest_empty_state_shares": {"Si": 0.0, "O": 0.04, "Hf": 0.0, "Ce": 0.96, "Ga": 0.0}, "threshold_shift_V": -1.875, "largest_force_left_eV_per_angstrom": 0.052, "dopants": {"Ce": {"effective_coordination_number": 5.14, "oxygen_bond_angstrom": 2.253, "share_of_its_oxygens_on_Si": 0.56, "share_of_its_oxygens_on_Hf": 0.52}, "Ga": {"effective_coordination_number": 4.45, "oxygen_bond_angstrom": 1.877, "share_of_its_oxygens_on_Si": 0.5, "share_of_its_oxygens_on_Hf": 0.38}}, "Si_O_Si_bridges": 36, "oxygens_on_one_Si": 25, "O_O_bonds": 0}, "structure_from_the_learned_potentials": {"cell_angstrom": [10.5, 10.5, 29.0], "elements": "Si Si O O O O Si Si O Si Si Si O O Si O O O O O Si Si Si O Si Si O O Si Si O Si O O O O O Si Si O O O O O O O O O O O Si O Si O O O Si O O O Si O O O O O O O O Si Si O O O O O O O O Hf Hf O Hf Hf O O Hf O O Hf Hf O O O Hf O O O O O O O Hf O O Hf Hf Hf Hf O O Hf Hf O O O Hf Hf O O O O O O Hf O O Hf Hf O O O O Hf O O Hf O O O Hf O Hf O O O O O Ce Ce Ce O O O O O Ce O Ga O Ce O O Ga O Ce O", "tags": "01010001011101111101010101100000111011110001101110110101101000011001101012222211222222211221121212121111111222211221222111212212121221111122111111111111111111111111111", "positions_angstrom": [[0.085, 1.847, 6.189], [0.964, 8.027, 9.124], [5.733, 1.923, 8.851], [8.499, 5.498, 10.226], [9.48, 2.924, 5.558], [9.494, 8.159, 6.129], [8.336, 3.964, 6.184], [10.054, 8.583, 11.585], [6.788, 7.422, 5.899], [8.091, 3.426, 16.904], [6.697, 2.314, 10.124], [0.261, 7.474, 16.06], [6.843, 3.628, 5.61], [4.065, 8.211, 11.859], [5.411, 8.088, 11.008], [5.584, 8.83, 18.531], [5.042, 0.03, 13.547], [9.681, 10.049, 12.133], [8.656, 5.58, 6.08], [8.312, 3.364, 11.802], [0.212, 9.227, 6.48], [9.313, 4.322, 11.016], [4.4, 2.756, 8.456], [2.559, 2.674, 17.425], [8.275, 7.118, 6.561], [8.901, 6.882, 9.521], [0.924, 8.622, 10.621], [4.267, 8.167, 5.118], [3.259, 9.254, 5.868], [3.869, 7.798, 8.236], [1.657, 8.867, 5.756], [5.261, 3.991, 5.871], [2.882, 5.119, 17.653], [6.238, 6.656, 11.152], [3.35, 0.167, 17.963], [4.216, 2.88, 5.246], [5.58, 0.822, 19.02], [6.324, 0.178, 12.509], [5.699, 5.108, 11.295], [3.365, 3.287, 9.594], [1.594, 2.156, 5.64], [10.28, 0.24, 5.993], [2.362, 7.375, 8.664], [4.903, 8.114, 9.449], [2.272, 6.223, 12.566], [8.092, 7.309, 8.181], [8.2, 1.926, 9.55], [4.908, 2.183, 15.16], [6.263, 3.912, 10.347], [3.715, 9.208, 7.438], [4.648, 0.576, 15.055], [8.854, 8.083, 10.6], [5.203, 6.975, 5.797], [4.102, 5.315, 11.106], [8.313, 3.641, 7.765], [8.309, 2.192, 15.702], [0.181, 0.38, 13.153], [0.012, 2.103, 7.79], [10.479, 6.725, 9.072], [4.516, 6.73, 7.236], [3.172, 1.799, 5.917], [5.078, 5.465, 5.171], [3.427, 1.845, 7.528], [10.491, 4.907, 11.949], [10.167, 3.578, 9.801], [3.462, 0.288, 5.36], [4.916, 3.97, 7.483], [7.486, 0.637, 13.566], [6.27, 1.47, 11.464], [9.313, 2.744, 8.659], [4.95, 10.232, 17.989], [0.502, 9.185, 8.098], [3.229, 9.495, 20.27], [4.374, 4.284, 22.07], [1.898, 2.529, 23.827], [4.707, 6.034, 23.881], [9.956, 2.527, 23.882], [1.898, 6.031, 23.828], [7.852, 4.977, 17.948], [6.878, 7.759, 19.646], [3.264, 9.531, 22.354], [7.147, 9.532, 23.826], [5.852, 7.78, 23.456], [0.6, 4.276, 23.457], [4.374, 0.782, 22.071], [1.846, 7.782, 21.869], [0.599, 7.777, 23.456], [4.062, 7.019, 14.431], [8.272, 7.599, 18.178], [0.602, 0.777, 23.457], [8.515, 9.53, 22.354], [0.788, 4.367, 18.992], [8.439, 5.842, 20.25], [9.626, 0.778, 22.069], [1.872, 0.957, 16.54], [7.097, 7.777, 21.869], [7.267, 8.552, 15.436], [1.898, 9.529, 23.827], [1.698, 7.601, 15.317], [7.148, 6.032, 23.829], [5.889, 6.127, 19.834], [9.515, 7.056, 15.126], [6.831, 4.385, 19.692], [5.458, 10.464, 16.397], [4.876, 3.876, 19.002], [2.073, 7.853, 19.727], [2.709, 4.261, 19.535], [3.263, 6.033, 22.355], [5.849, 0.78, 23.457], [4.706, 9.53, 23.881], [7.144, 2.529, 23.826], [3.383, 6.7, 16.432], [9.768, 9.213, 18.708], [9.957, 6.028, 23.879], [1.847, 4.28, 21.871], [2.818, 7.887, 17.889], [8.513, 2.527, 22.355], [8.514, 6.028, 22.354], [4.704, 2.534, 23.882], [8.211, 9.547, 20.162], [2.88, 2.383, 20.243], [7.118, 2.664, 18.004], [9.624, 4.276, 22.071], [8.134, 2.682, 20.27], [3.264, 2.532, 22.354], [7.096, 0.779, 21.87], [0.724, 0.607, 18.122], [5.849, 4.281, 23.458], [1.205, 4.149, 16.582], [7.094, 4.282, 21.871], [0.449, 6.141, 16.994], [1.847, 0.782, 21.87], [9.625, 7.779, 22.067], [9.739, 5.612, 18.682], [1.215, 2.432, 15.376], [2.982, 6.097, 20.266], [7.456, 0.995, 19.47], [0.16, 7.314, 19.279], [4.375, 7.782, 22.068], [9.956, 9.528, 23.881], [2.104, 0.563, 19.684], [8.286, 5.171, 13.864], [3.726, 5.244, 13.489], [10.357, 8.838, 16.816], [3.126, 0.052, 15.239], [1.64, 10.232, 12.872], [5.296, 6.115, 16.702], [0.536, 4.726, 14.598], [4.761, 3.66, 16.892], [7.461, 3.239, 13.787], [7.304, 6.612, 16.002], [0.062, 1.954, 12.808], [2.544, 3.608, 12.675], [6.348, 9.339, 11.552], [10.446, 7.576, 12.766], [0.728, 9.567, 20.033], [8.341, 10.436, 15.631], [6.935, 4.178, 15.864], [1.036, 3.194, 13.685], [8.461, 0.174, 17.895], [2.134, 4.555, 10.779], [5.673, 4.631, 12.885], [9.705, 3.793, 17.083], [9.986, 5.938, 13.615], [3.148, 4.691, 15.338], [2.525, 8.341, 13.252], [10.318, 0.091, 14.727]]}, "structure_after_r2SCAN": {"cell_angstrom": [10.5, 10.5, 29.0], "elements": "Si Si O O O O Si Si O Si Si Si O O Si O O O O O Si Si Si O Si Si O O Si Si O Si O O O O O Si Si O O O O O O O O O O O Si O Si O O O Si O O O Si O O O O O O O O Si Si O O O O O O O O Hf Hf O Hf Hf O O Hf O O Hf Hf O O O Hf O O O O O O O Hf O O Hf Hf Hf Hf O O Hf Hf O O O Hf Hf O O O O O O Hf O O Hf Hf O O O O Hf O O Hf O O O Hf O Hf O O O O O Ce Ce Ce O O O O O Ce O Ga O Ce O O Ga O Ce O", "tags": "01010001011101111101010101100000111011110001101110110101101000011001101012222211222222211221121212121111111222211221222111212212121221111122111111111111111111111111111", "positions_angstrom": [[0.085, 1.847, 6.189], [0.964, 8.02, 9.105], [5.733, 1.923, 8.851], [8.504, 5.5, 10.2], [9.48, 2.924, 5.558], [9.494, 8.159, 6.129], [8.336, 3.964, 6.184], [10.087, 8.597, 11.545], [6.788, 7.422, 5.899], [8.234, 3.425, 16.809], [6.717, 2.325, 10.101], [0.384, 7.476, 15.965], [6.843, 3.628, 5.61], [4.154, 8.238, 11.826], [5.482, 8.101, 10.957], [5.785, 8.799, 18.404], [5.167, -0.018, 13.472], [9.748, 10.098, 12.004], [8.656, 5.58, 6.08], [8.34, 3.358, 11.745], [0.212, 9.227, 6.48], [9.335, 4.337, 10.984], [4.4, 2.756, 8.456], [2.772, 2.686, 17.292], [8.275, 7.118, 6.561], [8.916, 6.88, 9.502], [0.967, 8.591, 10.606], [4.267, 8.167, 5.118], [3.259, 9.254, 5.868], [3.869, 7.798, 8.236], [1.657, 8.867, 5.756], [5.261, 3.991, 5.871], [3.056, 5.126, 17.55], [6.305, 6.672, 11.12], [3.558, 0.18, 17.856], [4.216, 2.88, 5.246], [5.786, 0.784, 18.935], [6.425, 0.166, 12.43], [5.754, 5.127, 11.256], [3.382, 3.321, 9.587], [1.594, 2.156, 5.64], [10.28, 0.24, 5.993], [2.362, 7.375, 8.664], [4.935, 8.1, 9.415], [2.294, 6.265, 12.441], [8.092, 7.309, 8.181], [8.21, 1.906, 9.529], [5.074, 2.16, 15.045], [6.295, 3.923, 10.308], [3.715, 9.208, 7.438], [4.8, 0.553, 14.969], [8.89, 8.088, 10.568], [5.203, 6.975, 5.797], [4.16, 5.361, 11.06], [8.313, 3.641, 7.765], [8.414, 2.202, 15.59], [0.247, 0.43, 13.017], [0.012, 2.103, 7.79], [10.488, 6.712, 9.038], [4.516, 6.73, 7.236], [3.172, 1.799, 5.917], [5.078, 5.465, 5.171], [3.427, 1.845, 7.528], [10.52, 4.95, 11.884], [10.177, 3.598, 9.768], [3.462, 0.288, 5.36], [4.916, 3.97, 7.483], [7.596, 0.608, 13.478], [6.296, 1.488, 11.444], [9.313, 2.744, 8.659], [5.146, 10.212, 17.899], [0.502, 9.185, 8.098], [3.438, 9.471, 20.139], [4.604, 4.263, 21.947], [2.128, 2.507, 23.705], [4.937, 6.012, 23.759], [10.186, 2.505, 23.76], [2.128, 6.01, 23.706], [8.014, 4.966, 17.824], [7.087, 7.735, 19.549], [3.494, 9.509, 22.232], [7.376, 9.511, 23.704], [6.082, 7.758, 23.334], [0.83, 4.254, 23.335], [4.604, 0.76, 21.948], [2.076, 7.76, 21.746], [0.829, 7.756, 23.334], [4.125, 7.054, 14.312], [8.448, 7.557, 18.033], [0.832, 0.755, 23.335], [8.745, 9.508, 22.232], [0.973, 4.353, 18.839], [8.639, 5.82, 20.124], [9.856, 0.757, 21.947], [2.073, 0.96, 16.468], [7.327, 7.756, 21.747], [7.373, 8.548, 15.338], [2.128, 9.508, 23.705], [1.795, 7.618, 15.185], [7.378, 6.011, 23.706], [6.099, 6.112, 19.708], [9.604, 7.017, 15.097], [7.024, 4.362, 19.602], [5.639, 10.463, 16.298], [5.056, 3.874, 18.875], [2.26, 7.833, 19.624], [2.881, 4.249, 19.44], [3.493, 6.012, 22.232], [6.079, 0.758, 23.334], [4.936, 9.508, 23.759], [7.374, 2.508, 23.704], [3.477, 6.714, 16.327], [9.979, 9.215, 18.613], [10.187, 6.006, 23.757], [2.076, 4.259, 21.749], [2.966, 7.925, 17.757], [8.743, 2.506, 22.233], [8.744, 6.006, 22.232], [4.934, 2.512, 23.76], [8.422, 9.518, 20.035], [3.098, 2.367, 20.118], [7.279, 2.655, 17.915], [9.854, 4.254, 21.948], [8.358, 2.663, 20.142], [3.494, 2.511, 22.232], [7.326, 0.758, 21.748], [0.924, 0.614, 18.029], [6.079, 4.26, 23.336], [1.365, 4.142, 16.476], [7.324, 4.26, 21.749], [0.645, 6.148, 16.884], [2.077, 0.761, 21.747], [9.855, 7.757, 21.945], [9.921, 5.605, 18.559], [1.377, 2.41, 15.273], [3.189, 6.085, 20.137], [7.66, 0.974, 19.377], [0.341, 7.307, 19.148], [4.605, 7.76, 21.946], [10.186, 9.506, 23.759], [2.313, 0.547, 19.6], [8.356, 5.16, 13.777], [3.767, 5.31, 13.38], [10.501, 8.856, 16.691], [3.278, 0.015, 15.14], [1.722, 10.32, 12.727], [5.399, 6.108, 16.536], [0.626, 4.724, 14.509], [4.902, 3.695, 16.781], [7.503, 3.217, 13.738], [7.441, 6.603, 15.955], [0.112, 2.008, 12.702], [2.598, 3.648, 12.57], [6.446, 9.348, 11.45], [10.453, 7.627, 12.76], [0.933, 9.546, 19.931], [8.459, 10.398, 15.55], [7.046, 4.172, 15.789], [1.123, 3.19, 13.612], [8.654, 0.17, 17.782], [2.151, 4.644, 10.725], [5.719, 4.651, 12.842], [9.852, 3.79, 16.955], [10.054, 5.939, 13.553], [3.23, 4.706, 15.221], [2.584, 8.431, 13.178], [10.387, 0.092, 14.575]]}, "run_times": ["melt and quench of 2 cells with the learned potential PET-MAD, 64 runs (167 atoms): 2,063 to 5,001 s each on 4 vCPUs (AMD EPYC, Intel Xeon).", "r²SCAN relaxation, 128 runs (167 atoms): 434 to 13,799 s each on 16 vCPUs (AMD EPYC, Intel Xeon).", "HSE06 single point, 4 runs (167 atoms): 563 to 1,136 s each on 16 vCPUs (AMD EPYC, Intel Xeon)."]}